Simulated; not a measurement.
{"formula": "LiYbS2", "space_group": "R-3m", "property": "band gap", "method": {"name": "HSE06, without phonons or spin–orbit coupling", "program": "dft", "known_error": "We have no test on such magnets, and in our tests on 44 magnetic insulators of 3d metals HSE06 missed the measured gap by 0.7 eV on average."}, "notes": ["Whether the gap is direct is judged in the zone of the magnetic cell, which is twice as large as the crystal's primitive cell and folds its bands.", "HSE06 with spin–orbit coupling isn't set up here for magnets.", "Spin–orbit coupling, which is left out, splits a partly filled f shell, and may change this gap markedly.", "The remaining notes are on the crystal's structure and ground state.", "r²SCAN binds trivalent Yb too weakly, by about 0.6 eV for each Yb atom beyond its usual error, and divalent YbCl₂ by 0.4, in our tests against measurement. It also puts Yb's filled 4f levels too high, which narrows the gap of a compound of divalent Yb or closes it.", "r²SCAN can give a metal moments that are too large, or that the real one lacks, and can choose the wrong order."], "caution": "The crystal's structure or ground state is in some doubt; see the notes after the results.", "values": {"band_gap_eV": 2.23, "gap_type": "indirect", "least_direct_gap_eV": 2.41, "band_gap_with_spin_orbit_eV": null, "sizes_of_the_largest_moments_within_atomic_spheres_μB": {"Yb": 0.97}}, "structure": {"cell": {"a": 3.878, "c": 18.126}, "sites": [["Li", "3a", 0, 0, 0], ["Yb", "3b", 0, 0, 0.5], ["S", "6c", 0, 0, 0.2491]], "relaxed_in": "r²SCAN", "starting_structure": "a calculated one from the Materials Project"}, "ground_state": {"method": "r²SCAN", "program": "dft", "energy_above_hull_meV_per_atom": 36, "band_gap_eV": 0.0, "band_gap_with_spin_orbit_eV": 0.0, "magnetic_order": "antiferromagnetic"}, "notes_on_the_results": {"notes": ["The structure was relaxed as a metal's, since r²SCAN leaves it no gap.", "The remaining notes are on the crystal's structure and ground state.", "With an open 4f shell on Yb, the crystal may really have a gap: in our tests r²SCAN left none in NaYbS₂, to which HSE06 gave 2.2 eV."]}, "run_times": {"this_property": ["HSE06 single point with band energies, 3 runs (8 atoms, 108 k-points, spin-polarised): from 7.2 min (bands at 8 k-points) to 10 min (bands at 15 k-points) on 16 vCPUs (AMD EPYC), summing to 26 min."]}}